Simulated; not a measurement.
{"reaction": "[MoOCl₂(OH)₃]²⁻ + H⁺ + e⁻ ⇌ [MoCl₂(OH)₄]²⁻", "what": "Reduction of Mo(V) with 2 × chloride, at a net charge of −2, to Mo(IV), with a proton for each electron", "ligand": {"name": "chloride", "as_a_neutral_molecule": "HCl", "SMILES_without_its_movable_protons,_and_with_its_donors_numbered": "[Cl-:1]"}, "about": "An equilibrium in water at 25 °C and infinite dilution, of the sort that decides what wet etches, cleans and polishes dissolve and keep in solution. A complex here has one central atom, and is given in its lowest form found, with whatever number of bound waters that has. Ions and ligands are crossed to fill series, so many of these species would really precipitate, polymerise or react further, or form too slowly to be seen, and none of that is considered.", "series": ["Reduction of M(V) with 2 × chloride, at a net charge of −2, to M(IV), with a proton for each electron", "Reduction of Mo(V) with 2 × L, at a net charge of −2, to Mo(IV), with a proton for each electron", "Reduction of Mo(V) with n × chloride, at a net charge of −2, to Mo(IV), with a proton for each electron", "Reduction of Mo(V) with 2 × chloride, at a net charge of q, to Mo(IV), with a proton for each electron"], "method": {"solvent": "There are two models of the water, both inside a continuum. The fuller one gives each solute 12 explicit outer waters, beyond any that are bound to its centre. The other has no outer waters. The continuum has no hydrogen bonds, and hydrates small or highly charged ions too weakly, so without outer waters a reaction that neutralises charge is often too favourable by many powers of ten.", "structures": "The learned potential OrbMol-v2, with a cheap continuum and corrections from DFT, searched the number of bound waters, the donors, the protons' places, the shape and the conformation. The lowest forms were then relaxed in B3LYP-D4 by PySCF, in C-PCM water with SMD's radii, with def2-SVP on H to F, def2-TZVP on heavier atoms (less the main groups' f functions), and diffuse functions on N, chalcogens and halogens. They were ranked by their free energy in ωB97M-V, the main method, less 8 kJ/mol for each bound water, which is our estimate of its gain from outer waters. The lowest was given outer waters, as were any close second and any likely form with one or two more bound waters, which may last only among outer ones. The lowest of those was then taken, by that method and the potential's vibrations, or by DFT's own where those were in doubt. It's used in every method. The model with no outer waters uses the form from which that cluster was begun, which needn't be its own lowest. Except under its clusters, a species is described below as it is with no outer waters.", "outer_waters": "The learned potential searched about 250 arrangements of the outer waters on that form, and B3LYP-D4 relaxed the whole of the likeliest cluster in which the solute keeps its protons and ligands. Its vibrations are from one-sided differences of DFT's forces, less the potential's estimate of their anharmonic error. A solute X has the chemical potential of X(H₂O)₁₂, less that of (H₂O)₁₂ at a twelfth of the liquid's concentration. One minimum so stands for the liquid's many arrangements. Bound waters may come off as it relaxes, which leaves more than 12 outer ones, and those further ones are subtracted at water's own chemical potential. The solute's conformation isn't searched again among the waters, so it may keep an inner hydrogen bond that they would really open. A free ligand, or an ion with only water's ligands, usually has the mean of two or three independent searches. Any CCSD(T) value with outer waters is ωB97M-V's, plus what CCSD(T) changes in the reaction without them, in which each proton is for this counted as H₃O⁺ less H₂O. There is none if a species has another form among the waters.", "free_energies": "All methods share the terms for nuclear motion: a rigid rotor with B3LYP-D4's unscaled harmonic vibrations, from differences of its forces, with Grimme's free-rotor entropy for modes under about 100 cm⁻¹. Small imaginary wavenumbers, which waters' nearly free turns often give, count as real. The terms include the spin's multiplicity and the symmetry number, which for a complex and its clusters is that of its donors on the nearest ideal polyhedron, halved if it's chiral and its ligand isn't. A linear complex has the whole molecule's, if that is larger. Other forms, conformers and orbital degeneracy aren't counted. Solutes are at 1 mol/L, and water is the pure liquid.", "stand_ins": "So it searched again, with a closed-shell element standing in for the centre, for the forms and outer waters of [MoOCl₂(OH)₃]²⁻, and for the forms and outer waters of [MoCl₂(OH)₄]²⁻. DFT relaxed both results with the real element, and the second was taken if it was clearly lower or a new form.", "energies": "Final energies are single points by PySCF, in the def2-TZVPD basis with density fitting, in SMD's continuum of water at 25 °C, with SMD18's radii for Br and I and at least 2 Å for each metal. Elements past Kr have def2's scalar-relativistic core potentials, and there is no other relativity, no spin–orbit coupling and no counterpoise correction. The second continuum is C-PCM, with 1.2 times the van der Waals radii (1.32 Å for H, and at least 2.4 Å for metals) and no surface tensions. The values in a vacuum are on the same structures. There most ions with two or more negative charges don't bind their last electrons, which only the basis holds in. Open shells are unrestricted. Several fillings of the centre's open shell were tried where its levels lie close.", "water": "With outer waters, a water molecule's chemical potential is the step from (H₂O)₁₂ to (H₂O)₁₃, by the means of about 16 searches of each. Without them, it's that of one molecule in the continuum, at 55.34 mol/L.", "electrons": "The electron is at the standard hydrogen electrode, with H₂ gas at 1 bar calculated in the same method.", "properties": "Charges, spins and Wiberg's bond orders are of ωB97M-V's orbitals in SMD, in intrinsic atomic orbitals that are built on the free atoms' Hartree–Fock orbitals. The frontier levels are that calculation's too, where the lowest empty one is often a diffuse state, and the dipole is about the centre of mass.", "tests": "Of 464 species that were searched again with twice the starts, 13 came out over 14 kJ/mol lower with outer waters, which is 2.5 powers of ten in a constant, and 13 as much higher. The largest fall was 25 kJ/mol. Of 925 searches of outer waters on ions that had several, 1 ended over 25 kJ/mol above their middle one, or the lower of two. Such a stray is left out, but wouldn't be noticed in a complex with a ligand, which nearly always has only one. In 189 reactions with no outer waters, ωB97M-V/def2-QZVPPD was 2.9 kJ/mol from the main method on average (4.2% of their free energies' mean size). In 189 reactions with no outer waters, ωB97M-V by Psi4 was 0.9 kJ/mol from the main method on average (1.3% of their free energies' mean size).", "runs": "The runs below include those on rival forms, whose warnings needn't apply to the forms that are used."}, "results": [{"model": "with 12 outer waters", "equation": "[MoOCl₂(OH)₃]²⁻ + H⁺ + e⁻ ⇌ [MoCl₂(OH)₄]²⁻", "known_error": "Against 76 potentials that were measured, or follow from measured constants, ωB97M-V's values with 12 outer waters were 0.20 V off on average (34% of their mean size), with a mean error of +0.12. The other methods' average misses were: PBE0-D3(BJ) 0.19, r²SCAN-D4 0.31, CCSD(T) 0.08 (on 12). Between like-charged cases that differ only in the ion or the ligand, the 104 changes were off by 35% of their measured mean size, and 96% of the 83 of 0.2 V or more had the right sign. Within one oxidation state, the 46 changes were off by 14% of their measured mean size, and 100% of the 35 of 0.2 V or more had the right sign. The check of ωB97M-V, whose marks were 0.3 V, 50% and 85%, was passed. For the 2 with this case's charges, the mean error was −0.12. For the 6 with this ligand, the mean error was +0.02, with a standard deviation of 0.19. Too few have this ion to give an error for those.", "scatter": "Independent searches of one solute's outer waters scatter by about 6 kJ/mol, which here is a standard deviation of about 0.08 in the value.", "standard potential against the hydrogen electrode, in V": {"ωB97M-V": 0.02, "PBE0-D3(BJ)": -0.09, "r²SCAN-D4": -0.35}, "agreement": "The 3 methods differ in sign, and span 0.37. They share the structures and the model of the water, whose errors aren't in that spread."}, {"model": "with no outer waters", "equation": "[MoOCl₂(OH)₃]²⁻ + H⁺ + e⁻ ⇌ [MoCl₂(OH)₄]²⁻", "known_error": "Against 76 potentials that were measured, or follow from measured constants, ωB97M-V's values with no outer waters were 0.47 V off on average (83% of their mean size), with a mean error of +0.43. The other methods' average misses were: PBE0-D3(BJ) 0.36, r²SCAN-D4 0.27, LC-ωPBE-D3(BJ) 0.44, CCSD(T) 0.29 (on 12). Between like-charged cases that differ only in the ion or the ligand, the 104 changes were off by 29% of their measured mean size, and 99% of the 83 of 0.2 V or more had the right sign. Within one oxidation state, the 46 changes were off by 18% of their measured mean size, and 100% of the 35 of 0.2 V or more had the right sign. The check of ωB97M-V, whose marks were 0.3 V, 50% and 85%, was missed. For the 2 with this case's charges, the mean error was −0.19. For the 6 with this ligand, the mean error was +0.51, with a standard deviation of 0.38. Too few have this ion to give an error for those.", "standard potential against the hydrogen electrode, in V": {"ωB97M-V": 0.01, "PBE0-D3(BJ)": -0.1, "r²SCAN-D4": -0.39, "LC-ωPBE-D3(BJ)": 0.08}, "agreement": "The 4 methods differ in sign, and span 0.47. They share the structures and the model of the water, whose errors aren't in that spread.", "in_another_continuum": {"ωB97M-V in C-PCM": -0.15}}], "change_per_unit_of_pH_V": -0.059, "free_energy's_parts_kJ_per_mol, with H₂ as the reductant": {"ωB97M-V energy in a vacuum": 0.3, "ωB97M-V SMD solvation": -31.2, "B3LYP-D4 nuclear motion, with spin and symmetry": 30.3, "total with no outer waters": -0.6, "ωB97M-V change to the model with outer waters": -1.5, "total with 12 outer waters": -2.2}, "species": [{"species": "[MoOCl₂(OH)₃]²⁻", "spin": "doublet", "spins_tried": ["doublet"], "ωB97M-V_⟨S²⟩": 0.757, "coordination_number": 6, "shape": "distorted octahedral", "opposite_each_other": ["Cl and OH", "Cl and OH", "O and OH"], "bonds_to_the_centre": [{"donor": "Cl", "B3LYP-D4_lengths_Å": [2.597, 2.6], "ωB97M-V_bond_orders": [0.39, 0.39]}, {"donor": "O", "B3LYP-D4_lengths_Å": [1.717], "ωB97M-V_bond_orders": [1.74]}, {"donor": "OH", "B3LYP-D4_lengths_Å": [1.966, 1.971, 2.017], "ωB97M-V_bond_orders": [0.68, 0.67, 0.59]}], "ωB97M-V_charges_e": {"Mo": 1.66, "Cl, on average": -0.71, "OH, on average": -0.53, "O": -0.67}, "ωB97M-V_spin_on_the_centre": 1.0, "most_positive_proton": {"on": "O", "ωB97M-V_charge_e": 0.384, "B3LYP-D4_bond_length_Å": 0.971}, "ωB97M-V_levels_eV": {"highest filled": -8.442, "lowest empty": 0.339}, "ωB97M-V_dipole_D": 0.95, "ωB97M-V_SMD_solvation_energy_kJ_per_mol": -797.0, "B3LYP-D4_zero_point_energy_kJ_per_mol": 114.3, "symmetry_number": 1, "searched": {"relaxations by the learned potential": 264, "constitutions ranked by DFT": 13, "forms that DFT began to relax": 14}, "other_forms": [{"form": "[MoO₂Cl₂(OH)]²⁻", "spin": "doublet", "shape": "trigonal bipyramidal", "donors": {"Cl": 2, "OH": 1, "O": 2}, "free_energy_above_it_with_no_outer_waters_kJ_per_mol": {"ωB97M-V": -9.1, "PBE0-D3(BJ)": -14.8, "r²SCAN-D4": -7.5, "LC-ωPBE-D3(BJ)": -9.5}}], "B3LYP-D4_harmonic_wavenumbers_cm⁻¹": "76 82 119 169 175 197 217 229 249 264 277 315 337 378 464 527 570 673 765 776 904 3757 3759 3825", "B3LYP-D4_atoms_Å": "Mo 0.000 0.000 0.000; Cl -2.244 1.253 -0.374; Cl 0.318 -0.935 -2.405; O 1.548 -1.085 0.557; O -0.225 0.355 1.921; O -1.245 -1.586 0.073; O 0.751 1.424 -0.597; H -1.778 -1.783 -0.709; H 1.931 -1.589 -0.179; H -1.042 0.844 2.113", "forms_compared_with_outer_waters": {"about": "Each is from its own search, and as DFT left it. Their free energies are by ωB97M-V and B3LYP-D4's vibrations, since the learned potential's were in doubt here.", "forms": [{"form": "[MoOCl₂(OH)₃]²⁻", "spin": "doublet", "shape": "octahedral", "donors": {"Cl": 2, "OH": 3, "O": 1}, "free_energy_kJ_per_mol": 0}, {"form": "[MoO₂Cl₂(OH)]²⁻", "spin": "doublet", "shape": "trigonal bipyramidal", "donors": {"Cl": 2, "OH": 1, "O": 2}, "free_energy_kJ_per_mol": 14}]}, "its_clusters_with_outer_waters": [{"hydrogen_bonds_given_to_the_outer_waters": 3, "hydrogen_bonds_taken_from_them": 11, "ωB97M-V_charge_on_them_e": -0.5, "B3LYP-D4_bonds_to_the_centre_Å": {"Cl": [2.597, 2.655], "O": [1.704], "OH": [1.958, 1.971, 2.037]}, "ωB97M-V_chemical_potential_less_that_with_no_outer_waters_kJ_per_mol": -18.9}], "the_first_cluster's_B3LYP-D4_atoms_Å": "Mo 0.000 0.000 0.000; Cl -2.522 0.225 -0.800; Cl 0.778 -0.994 -2.270; O 1.774 -0.350 0.751; O -0.569 0.495 1.821; O -0.614 -1.923 0.274; O 0.178 1.523 -0.743; H -1.174 -2.367 -0.393; H 2.360 -0.923 0.206; H -1.538 0.461 1.984; O 0.050 -0.967 4.061; H -0.137 -0.405 3.268; H 0.876 -1.439 3.794; O -1.405 0.818 -3.761; H -0.639 0.259 -3.516; H -1.959 0.770 -2.956; O 3.166 -2.404 -0.626; H 2.582 -3.008 -0.110; H 2.637 -2.192 -1.416; O 0.583 2.575 3.206; H 0.678 2.177 4.100; H 0.123 1.872 2.686; O 0.784 1.151 5.640; H 1.712 1.040 5.899; H 0.555 0.321 5.150; O -2.554 -2.855 -1.613; H -2.803 -1.916 -1.493; H -3.245 -3.352 -1.150; O 2.973 1.880 1.899; H 2.618 1.076 1.457; H 2.196 2.216 2.399; O -3.312 -0.119 2.321; H -3.455 -0.082 1.358; H -2.932 -1.019 2.472; O 1.282 -3.709 0.938; H 0.928 -4.606 0.847; H 0.540 -3.089 0.687; O 2.308 -2.016 2.914; H 2.006 -2.806 2.416; H 2.190 -1.306 2.242; O -0.421 3.415 -3.811; H -0.662 3.776 -4.677; H -0.780 2.496 -3.816; O -1.901 -2.496 2.623; H -1.439 -2.325 1.762; H -1.276 -2.129 3.282"}, {"species": "[MoCl₂(OH)₄]²⁻", "spin": "triplet", "spins_tried": ["triplet", "singlet"], "ωB97M-V_⟨S²⟩": 2.01, "coordination_number": 6, "shape": "octahedral", "opposite_each_other": ["Cl and Cl", "OH and OH", "OH and OH"], "bonds_to_the_centre": [{"donor": "Cl", "B3LYP-D4_lengths_Å": [2.472, 2.472], "ωB97M-V_bond_orders": [0.5, 0.5]}, {"donor": "OH", "B3LYP-D4_lengths_Å": [2.014, 2.014, 2.014, 2.015], "ωB97M-V_bond_orders": [0.63, 0.63, 0.63, 0.63]}], "ωB97M-V_charges_e": {"Mo": 1.54, "Cl, on average": -0.63, "OH, on average": -0.57}, "ωB97M-V_spin_on_the_centre": 1.9, "most_positive_proton": {"on": "O", "ωB97M-V_charge_e": 0.371, "B3LYP-D4_bond_length_Å": 0.97}, "ωB97M-V_levels_eV": {"highest filled": -8.099, "lowest empty": 0.529}, "ωB97M-V_dipole_D": 0.01, "ωB97M-V_SMD_solvation_energy_kJ_per_mol": -828.1, "B3LYP-D4_zero_point_energy_kJ_per_mol": 139.1, "symmetry_number": 8, "searched": {"relaxations by the learned potential": 528, "constitutions ranked by DFT": 26, "forms that DFT began to relax": 28}, "other_forms": [{"form": "[MoOCl₂(OH)₂]²⁻", "spin": "singlet", "shape": "trigonal bipyramidal", "donors": {"Cl": 2, "OH": 2, "O": 1}, "free_energy_above_it_with_no_outer_waters_kJ_per_mol": {"ωB97M-V": 6.5, "PBE0-D3(BJ)": 18.6, "r²SCAN-D4": 36.3, "LC-ωPBE-D3(BJ)": 25.9}}, {"form": "[MoOCl₂(OH)₂]²⁻", "spin": "triplet", "shape": "trigonal bipyramidal", "donors": {"Cl": 2, "O": 1, "OH": 2}, "free_energy_above_it_with_no_outer_waters_kJ_per_mol": {"ωB97M-V": 14.5, "PBE0-D3(BJ)": 8.1, "r²SCAN-D4": 14.8, "LC-ωPBE-D3(BJ)": 15.5}}], "B3LYP-D4_harmonic_wavenumbers_cm⁻¹": "110 112 163 171 174 185 187 230 239 251 273 278 315 353 378 448 456 457 567 696 706 706 725 3768 3768 3769 3770", "B3LYP-D4_atoms_Å": "Mo 0.000 0.000 0.000; Cl 2.339 -0.203 0.771; Cl -2.339 0.202 -0.771; O -0.353 -1.877 0.640; O 0.354 1.877 -0.640; O -0.520 0.712 1.811; O 0.520 -0.712 -1.811; H 0.428 -2.302 1.026; H -0.429 2.303 -1.023; H 0.228 0.773 2.425; H -0.227 -0.770 -2.426", "its_clusters_with_outer_waters": [{"hydrogen_bonds_given_to_the_outer_waters": 3, "hydrogen_bonds_taken_from_them": 10, "ωB97M-V_charge_on_them_e": -0.53, "B3LYP-D4_bonds_to_the_centre_Å": {"Cl": [2.475, 2.49], "OH": [1.973, 1.991, 2.029, 2.056]}, "ωB97M-V_chemical_potential_less_that_with_no_outer_waters_kJ_per_mol": -20.5}], "the_first_cluster's_B3LYP-D4_atoms_Å": "Mo 0.000 0.000 0.000; Cl 2.343 -0.206 0.770; Cl -2.355 0.261 -0.765; O -0.359 -1.904 0.371; O 0.384 1.965 -0.466; O -0.578 0.575 1.816; O 0.591 -0.488 -1.879; H 0.414 -2.478 0.569; H -0.372 2.447 -0.834; H 0.135 0.737 2.462; H -0.122 -0.646 -2.529; O 1.901 -3.628 0.524; H 2.027 -3.359 -0.424; H 2.522 -3.065 1.012; O 1.054 3.558 1.600; H 0.862 2.983 0.807; H 1.650 4.254 1.287; O -1.658 3.045 2.199; H -0.801 3.511 2.124; H -1.386 2.099 2.067; O -1.459 -3.389 -1.660; H -1.551 -2.758 -2.397; H -1.094 -2.840 -0.922; O 1.727 1.584 3.413; H 2.224 0.986 2.827; H 1.557 2.369 2.841; O -2.765 3.449 -0.273; H -2.381 3.379 0.639; H -2.747 2.525 -0.588; O -5.362 4.339 -0.106; H -5.361 5.218 -0.514; H -4.424 4.031 -0.173; O 2.131 -2.734 -2.047; H 3.016 -2.313 -2.043; H 1.521 -1.951 -1.988; O 2.679 0.650 -3.166; H 2.742 1.526 -2.722; H 1.887 0.233 -2.732; O 2.611 2.943 -1.600; H 2.346 3.761 -2.046; H 1.777 2.600 -1.174; O -1.677 -1.171 -3.512; H -2.217 -0.612 -2.921; H -1.921 -0.915 -4.414; O 4.381 -0.983 -1.777; H 4.033 -0.802 -0.886; H 3.862 -0.355 -2.343"}], "run_times": ["a search by a learned potential (OrbMol-v2, with a cheap continuum), with single points and forces by B3LYP-D4 in C-PCM water in PySCF, 3 runs (13 to 14 atoms): 233 to 266 s each on 8 vCPUs (AMD EPYC, Intel Xeon).", "relaxation of the likeliest forms by B3LYP-D4 in C-PCM water, in PySCF, 6 runs (10 to 11 atoms): 157 to 670 s each on 8 vCPUs (AMD EPYC, Intel Xeon).", "a search by a learned potential (OrbMol-v2, with a cheap continuum and a closed-shell stand-in for the centre), with single points and forces by B3LYP-D4 in C-PCM water in PySCF, 3 runs (11 to 13 atoms): 122 to 206 s each on 8 vCPUs (AMD EPYC, Intel Xeon).", "a search by a learned potential (OrbMol-v2, with a cheap continuum), with single points by B3LYP-D4 in C-PCM water in PySCF (3 atoms): 18 s on 8 vCPUs (AMD EPYC).", "relaxation of the likeliest forms by B3LYP-D4 in C-PCM water, in PySCF (3 atoms): 17 s on 4 vCPUs (AMD EPYC).", "vibrations by B3LYP-D4 in C-PCM water, in PySCF, 5 runs (2 to 8 atoms): 5 to 293 s each on 4 vCPUs (AMD EPYC, Intel Xeon).", "def2-TZVPD single points in PySCF, in four functionals in SMD water, and in ωB97M-V also in C-PCM and a vacuum, 17 runs (2 to 11 atoms): 5 to 574 s each on 4 vCPUs (AMD EPYC).", "vibrations by B3LYP-D4 in C-PCM water, in PySCF, 2 runs (10 to 11 atoms): 136 to 137 s each on 16 vCPUs (AMD EPYC, Intel Xeon).", "a search of outer waters by a learned potential (OrbMol-v2, with a cheap continuum), 3 runs (43 to 47 atoms): 485 to 629 s each on 32 vCPUs (AMD EPYC, Intel Xeon).", "relaxation with outer waters by B3LYP-D4 in C-PCM water, in PySCF, 6 runs (43 to 47 atoms): 1,215 to 2,176 s each on 16 vCPUs (AMD EPYC, Intel Xeon).", "a search of outer waters by a learned potential (OrbMol-v2, with a cheap continuum), with a closed-shell stand-in for the centre, 3 runs (43 to 47 atoms): 1,183 to 1,264 s each on 32 vCPUs (AMD EPYC).", "def2-TZVPD single points in PySCF, in three functionals in SMD water, 3 runs (43 to 47 atoms): 1,056 to 1,575 s each on 16 vCPUs (AMD EPYC, Intel Xeon).", "vibrations with outer waters by B3LYP-D4 in C-PCM water, in PySCF, 8 runs (43 to 47 atoms): 1,200 to 1,771 s each on 32 vCPUs (AMD EPYC, Intel Xeon).", "relaxation by B3LYP-D4 in C-PCM water, in PySCF (2 atoms): 17 s on 4 vCPUs (AMD EPYC)."]}